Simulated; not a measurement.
{"formula": "CaCu2F6", "space_group": "I4/mmm", "property": "relaxed structure and formation energy", "method": {"name": "r²SCAN+U (U = 3 eV on Cu)", "program": "dft", "known_error": "On oxides, oxysalts and halides of mono- and divalent Cu in our tests, each left out of the fit of its elements' energies, it missed measured formation enthalpies by 0.02 eV per atom on average. Its competing phases and elements may have used any of our builds. Put on one zero, their energies agreed within 0.13 meV per atom in nine of ten, but about one magnetic run in fifty ended in another state."}, "notes": ["A learned potential took the relaxation's first steps, and DFT finished it. No distortion of lower symmetry was looked for, except any that an order of spins or orbitals brings, so the crystal may be unstable against one.", "The hull is built from a list of measured and predicted phases of these elements, in the same method. Most of those were relaxed by a learned potential and then loosely by DFT, which in a few left the potential's cell as it was.", "The energies of the metals with a U, and of O₂, F₂ and Cl₂, each have a shift that is fitted to measured formation enthalpies.", "A label such as F1 counts that element's sites, in the structure's order.", "The formation energy is relative to fcc Ca, Cu's fitted energy and F₂'s fitted energy.", "Its gap is called direct or indirect in the zone of the magnetic cell, which is twice as large as the crystal's primitive cell and folds its bands.", "In our tests on five chlorides and bromides, the gap in r²SCAN with a U was up to 1.5 eV too narrow. We have tested no fluoride, whose gap may be several eV too narrow.", "r²SCAN+U can choose the wrong magnetic order, or give one to a crystal that really has none."], "caution": "Some of these results are doubtful; see the notes after them.", "structure": {"cell": {"a": 4.222, "c": 12.369}, "sites": [["Ca", "2a", 0, 0, 0], ["Cu", "4d", 0, 0.5, 0.25], ["F", "4e", 0, 0, 0.2412], ["F", "8g", 0, 0.5, 0.1011]], "relaxed_in": "r²SCAN+U (U = 3 eV on Cu)", "before_relaxation": {"source": "a calculated one from the Alexandria database", "space_group": "I4/mmm", "cell": {"a": 4.268, "c": 12.551}, "sites": [["Ca", "2a", 0, 0, 0], ["Cu", "4d", 0, 0.5, 0.25], ["F", "4e", 0, 0, 0.2428], ["F", "8g", 0, 0.5, 0.1004]]}}, "values": {"formation_energy_eV_per_atom": -2.608, "energy_above_hull_meV_per_atom": 77, "band_gap_eV": 2.58, "gap_is_direct": true, "least_direct_gap_eV": 2.58, "density_g_per_cm3": 4.24, "volume_Å3_per_atom": 12.25, "magnetic_order": "antiferromagnetic", "kind_of_order_is_decided_in_this_method": true, "net_moment_μB_per_formula_unit": 0.0, "dimensions_of_bonding": 3, "is_polar": false, "nearest_neighbours_Å": {"Cu–F": 1.84, "Ca–F": 2.45}, "neighbours": {"Ca": "10 F (8 at 2.45 and 2 at 2.98 Å)", "Cu": "6 F (2 at 1.84 and 4 at 2.11 Å, the nearest two 180° apart) [CuF₆ octahedron, uneven bonds]", "F1": "4 Cu at 2.11 Å and 1 Ca at 2.98 Å", "F2": "1 Cu at 1.84 Å and 2 Ca at 2.45 Å"}, "shortest_distances_of_other_pairs_Å": {"Cu–Cu": 2.99, "Ca–Cu": 3.74}, "lowest_mixture_of_other_formulas": [{"formula": "CaCuF4", "space_group": "I4/mcm", "share_of_atoms": 0.667, "formation_energy_eV_per_atom": -3.088, "structure_is_from": "the Materials Project"}, {"formula": "CuF2", "space_group": "P2_1/c", "share_of_atoms": 0.333, "formation_energy_eV_per_atom": -1.878, "structure_is_from": "the Materials Project"}], "energy_above_that_mixture_meV_per_atom": 77}, "notes_on_the_results": {"notes": ["Through its 10 F, Ca shares edges with 4 Ca and 8 Cu. Through its 6 F, Cu shares edges with 4 Ca and 4 Cu, and corners with 4 Cu (Cu–F–Cu 174°).", "Another structure of this formula, one from Alexandria in space group C2/m, lies 32 meV per atom below the crystal. That structure has a formation energy of −2.640 eV per atom and 13.4 Å³ per atom, and is listed with 9 atoms in its primitive cell. On its own mesh of k-points, that structure's gap is 3.1 eV in r²SCAN+U (a full calculation may find another magnetic order, and a gap that differs by about 1 eV).", "Occupations of the d shells' natural orbitals, out of 1 for each spin, with U = 3 eV on Cu: Cu, majority 1.00 × 3, 0.99, 0.98 and minority 1.00 × 4, 0.22.", "The electrons with a U may settle in several states, and this is the lowest that a search found in this cell."]}, "run_times": {"relaxation_and_ground_state": ["The learned potential PET-MAD, first guess at the structure, which DFT may not use (9 atoms): 15 s on 4 vCPUs (AMD EPYC).", "r²SCAN+U single point, 15 runs: from 5 s (9 atoms, 100 k-points, light settings) to 17 s (18 atoms, 64 k-points, spin-polarised, light settings) on 4 vCPUs (AMD EPYC), summing to 2.7 min.", "r²SCAN+U single point (18 atoms, 200 k-points, spin-polarised): 15 s on 16 vCPUs (AMD EPYC).", "r²SCAN+U search for the lowest filling of the orbitals, 2 runs (spin-polarised, light settings): 10 s (18 atoms, 3×3×3 k-mesh) and 21 s (9 atoms, 32 k-points) on 4 vCPUs (AMD EPYC).", "r²SCAN+U relaxation (9 atoms, 100 k-points, spin-polarised, 6 steps): 15 s on 4 vCPUs (AMD EPYC).", "r²SCAN+U relaxation (18 atoms, 200 k-points, spin-polarised, 4 steps): 13 s on 16 vCPUs (AMD EPYC).", "r²SCAN+U single point with band energies, 2 runs (18 atoms, 200 k-points, spin-polarised): 12 s (bands at 4 k-points) and 18 s (bands at 76 k-points) on 16 vCPUs (AMD EPYC).", "Together these used 30 vCPU-minutes."]}}